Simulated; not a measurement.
{"formula": "Cd4Te3Se", "space_group": "Pmm2", "property": "surface energy and band edges", "of": {"face": "(0 1 0)", "terminations": ["CdSe, with CdTe at 2.18 Å beneath it as cut", "CdTe, with CdTe at 2.36 Å and CdTe at 4.72 Å beneath it as cut"]}, "method": {"name": "r²SCAN+rVV10 on a slab, with HSE06 for the band edges that are marked so", "program": "dft", "known_error": "In our tests on ten faces, ionisation energies were on average 0.4 eV off in HSE06 and 0.8 in r²SCAN, and up to 1.1 and 1.7 too low (MgO), and seven faces' affinities 0.3 and 0.4 eV off on average, and up to 0.9 and 1.2; the surface energy is untested."}, "notes": ["The cut breaks 3.4 Cd–Se (2.66 Å) and 3.4 Cd–Te (2.82 Å) bonds per nm², for the two new faces together.", "The slab's two sides differ, so its energy and stress are their means, and any pair of numbers is in the order of the terminations.", "The slab is bare and stoichiometric. A learned potential (PET-OMat) chose its cut and starting positions, from which r²SCAN+rVV10 relaxed it, with its middle held. A reconstruction may have been missed.", "The remaining notes are on the crystal's structure and ground state.", "Without spin–orbit coupling, a narrow gap in r²SCAN+rVV10 of a compound of Sb, Te, Hg or Tl can be too wide as well as too narrow.", "With spin–orbit coupling a gap in r²SCAN+rVV10 is usually too narrow, so it needn't be nearer the real one than the gap without."], "structure": {"cell": {"a": 4.538, "b": 9.084, "c": 6.394}, "sites": [["Cd", "1a", 0, 0, 0], ["Cd", "1b", 0, 0.5, 0.0353], ["Cd", "2h", 0.5, 0.2618, 0.5], ["Te", "1c", 0.5, 0, 0.2603], ["Te", "2g", 0, 0.2581, 0.7595], ["Se", "1d", 0.5, 0.5, 0.2581]], "relaxed_in": "r²SCAN+rVV10", "starting_structure": "a calculated one from the Materials Project", "slab": {"atoms": 24, "thickness_A": 27.3, "surface_cell": {"a": 4.54, "b": 6.39, "gamma": 90.0}}}, "values": {"mean_surface_energy_J_per_m2": 0.41, "ionisation_energy_eV": [5.54, 5.51], "electron_affinity_eV": [4.56, 4.53], "ionisation_energy_hse06_eV": [5.76, 5.74], "electron_affinity_hse06_eV": [4.36, 4.35], "mean_tensile_surface_stress_averaged_over_directions_N_per_m": 0.2, "outer_atoms_move_out_from_slab_middle_A": [{"Cd": -0.52, "Se": 0.12}, {"Te": 0.27, "Cd": -0.66}]}, "ground_state": {"method": "r²SCAN+rVV10", "program": "dft", "energy_above_hull_meV_per_atom": 8, "magnetic_order": "none"}, "notes_on_the_results": {"notes": ["The values leave out spin–orbit coupling, which takes the crystal's gap from 0.98 to 0.77 eV, and can move both band edges.", "Another cut of this face gives 0.38 J/m², as the mean of its two sides."]}, "run_times": {"this_property": ["The learned potential PET-OMat, first guess at the structure, which DFT may not use (8 atoms): 9 s on 4 vCPUs (AMD EPYC).", "The learned potential PET-OMat, screening and relaxations of candidate slabs, 3 runs (at most 128 atoms): from 26 s (1 face) to 3.5 min (13 faces) on 16 vCPUs (AMD EPYC), summing to 5.0 min.", "r²SCAN+rVV10 single point, 13 runs: from 18 s (16 atoms, 35 k-points, cell with vacuum) to 76 s (48 atoms, 16 k-points, cell with vacuum) on 16 vCPUs (AMD EPYC), summing to 9.2 min.", "r²SCAN+rVV10 single point, 6 runs: from 15 s (8 atoms, 140 k-points) to 54 s (32 atoms, 4 k-points, cell with vacuum) on 4 vCPUs (AMD EPYC), summing to 3.2 min.", "r²SCAN+rVV10 relaxation in a fixed cell, 8 runs (cell with vacuum): from 20 s (16 atoms, 20 k-points, 4 steps) to 75 s (40 atoms, 12 k-points, 5 steps) on 16 vCPUs (AMD EPYC), summing to 5.6 min.", "r²SCAN+rVV10 single point with band energies, 4 runs (cell with vacuum): from 55 s (24 atoms, 35 k-points, bands at 22 k-points) to 1.9 min (40 atoms, 20 k-points, bands at 14 k-points) on 16 vCPUs (AMD EPYC), summing to 5.4 min.", "r²SCAN+rVV10 single point with band energies, 2 runs (8 atoms, bands at 1 k-point): 13 s (72 k-points) and 17 s (108 k-points) on 4 vCPUs (AMD EPYC).", "HSE06 single point with band energies (8 atoms, 72 k-points, bands at 1 k-point): 47 s on 16 vCPUs (Intel Xeon).", "HSE06 single point, 4 runs (cell with vacuum): from 4.5 min (16 atoms, 12 k-points) to 30 min (32 atoms, 4 k-points) on 16 vCPUs (AMD EPYC), summing to 46 min.", "Together these used 19 vCPU-hours.", "These runs were for 4 cuts of its faces together."]}}